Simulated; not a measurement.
{"formula": "BaAgAs", "space_group": "P6_3/mmc", "property": "point defect", "of": {"defect": "Ge on As's site"}, "method": {"name": "HSE06 supercell at one k-point, with the atoms held where r²SCAN+rVV10 left them after a search in PBEsol, and corrected for its size", "program": "VASP 6.6.1, with our DFT code for the band gap and the permittivities, and pydefect 0.10.1 for the correction"}, "notes": ["Charges from +1 to −1 were calculated, in a supercell of 48 atoms whose images lie 12.0 Å apart. There, at one mean-value k-point, away from Γ, VASP relaxed nine defect structures with PBEsol, and then, with r²SCAN+rVV10, the best at each charge that the defect held. A relaxation stops, often at its first step in the second functional, once it is predicted to gain under 4 meV more in the first or 8 meV in the second, and that gain is counted. One that runs out of steps may have up to 50 meV left. The size correction (after Kumagai and Oba) uses a static permittivity of 20 to 22 by axis, from our DFT code's perturbation theory with r²SCAN. That functional gives this crystal a direct gap of only 0.41 eV, so the permittivity is a rough one, from a coarse k-mesh that avoids the points of high symmetry.", "Only the nearest neighbours are listed, so longer bonds may be left out.", "A shallow level's depth isn't the hybrid's own, since the model takes its mass and permittivity from the study in r²SCAN."], "caution": "The crystal's structure or ground state is in some doubt; see the notes after the results.", "structure": {"cell": {"a": 4.607, "c": 8.91}, "sites": [["Ba", "2a", 0, 0, 0], ["Ag", "2c", "1/3", "2/3", 0.25], ["As", "2d", "1/3", "2/3", 0.75]], "relaxed_in": "r²SCAN+rVV10", "starting_structure": "a measured one from the Crystallography Open Database"}, "values": {"host_band_gap_eV": 0.69, "stable_charges": [0, -1], "transition_levels": [{"charges": "0/-1", "above_valence_band_eV": 0.0, "below_conduction_band_eV": 0.69, "kind": "shallow acceptor"}]}, "ground_state": {"method": "r²SCAN+rVV10", "program": "our DFT code", "energy_above_hull_meV_per_atom": 0, "magnetic_order": "none"}, "notes_on_the_results": {"notes": ["VASP then ran HSE06 on two of the defect's structures and on the perfect cell, with the atoms held. Those are the states that were stable in r²SCAN or might become so, and the hybrid hasn't tested any other charge. The valence-band top is the perfect cell's highest level, moved by r²SCAN's step from its k-point to the true top, and the gap of 0.7 eV is HSE06's by our DFT code.", "As the Fermi level rises through the gap, the defect's charge goes from 0 to −1. (0/−1) is shallow: no deeper state of its hole was found, and a hydrogen-like model with a calculated band mass of 0.18 free-electron masses binds it by under 0.01 eV. No positive state was found to be stable in the gap.", "Counting from the valence-band top, the study from r²SCAN+rVV10's energies, in the same gap, has (0/−1) shallow, under 0.01 eV from the valence-band top by a hydrogen-like model.", "At a charge of −1, it has 3 Ag at 2.62 Å and 6 Ba at 3.46 Å, where As had 3 Ag at 2.66 Å and 6 Ba at 3.47 Å.", "The remaining notes are on the crystal's structure and ground state.", "In r²SCAN+rVV10, a gap as narrow as this crystal's is often half the real one, or less."], "on_the_method": {"known_error": "Only two deep acceptors' levels were checked, which were 0.06 and 0.13 eV deeper than measured."}}, "run_times": {"this_property": ["Our DFT code, r²SCAN single point, 2 runs (6 atoms): 6 s (75 k-points) and 8 s (320 k-points) on 4 vCPUs (AMD EPYC).", "Our DFT code, r²SCAN single point with band energies, 2 runs (6 atoms, 196 k-points): 8 s (bands at 3 k-points) and 19 s (bands at 76 k-points) on 4 vCPUs (AMD EPYC).", "Our DFT code, HSE06 single point (6 atoms, 108 k-points): 23 s on 16 vCPUs (Intel Xeon).", "Our DFT code, r²SCAN single point with band energies (6 atoms, 196 k-points, bands at 4 k-points): 10 s on 4 vCPUs (Intel Xeon).", "Our DFT code, r²SCAN DFPT permittivity and Born charges with their ground state (6 atoms, 75 k-points): 5.0 min on 4 vCPUs (Intel Xeon).", "Our DFT code, r²SCAN DFPT Γ-point phonons with their ground state (6 atoms, 75 k-points): 16 min on 4 vCPUs (Intel Xeon).", "pydefect, finite-size charge corrections, 10 runs: 2 to 3 s each on 4 vCPUs, summing to 23 s.", "Its runs, timed or not, include those on the perfect crystal, and the semilocal search for the defect's structures."]}}